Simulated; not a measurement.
{"formula": "AgBO2", "space_group": "C2/m", "property": "dielectric response", "method": {"name": "r²SCAN perturbation theory, at 0 K", "program": "dft", "known_error": "In our tests against measurements, in r²SCAN, electronic permittivities under 5, in transition metals' compounds, were typically 10% off (4 crystals), and static ones under 20 were 4% off (85, mostly measured at room temperature)."}, "notes": ["The indices and the reflectance, at normal incidence, hold well below the gap and above the vibrations, and the polarisability is by Clausius and Mossotti's relation. A single permittivity is a mean over directions, and the single index and the reflectance follow from the mean electronic permittivity. The principal indices are listed lowest first, and the birefringence is their spread.", "Tensors have x along a and y in the plane of a and b, and a Born tensor is that of the atom at its site's listed position, with a row for each direction of the field. An element's sites are numbered in the structure's order.", "The listed frequencies are harmonic, at Γ and transverse, with each degenerate set given once. Stability away from Γ wasn't calculated.", "The remaining notes are on the crystal's structure and ground state.", "r²SCAN puts Cu's and Ag's filled d levels too high, so such a compound's gap is typically 0.8 to 1.5 eV too narrow, and can close."], "caution": "The crystal's structure or ground state is in some doubt; see the notes after the results.", "structure": {"cell": {"a": 10.089, "b": 4.033, "c": 5.128, "beta": 109.94}, "sites": [["Ag", "4i", 0.1898, 0, 0.6272], ["B", "4g", 0, 0.2514, 0], ["O", "4i", 0.0215, 0, 0.2206], ["O", "4i", 0.3886, 0, 0.968]], "relaxed_in": "r²SCAN", "starting_structure": "a calculated one from the Alexandria database"}, "values": {"static_permittivity": 6.75, "electronic_permittivity": 3.52, "ionic_permittivity": 3.23, "refractive_index": 1.88, "principal_refractive_indices": [1.827, 1.893, 1.91], "birefringence": 0.082, "reflectance_below_the_gap": 0.093, "electronic_polarisability_Å3_per_formula_unit": 5.35, "static_permittivity_tensor": [[6.92, 0, -1.36], [0, 7.07, 0], [-1.36, 0, 6.27]], "electronic_permittivity_tensor": [[3.47, 0, 0.15], [0, 3.58, 0], [0.15, 0, 3.51]], "born_charges_e": [{"site": "Ag", "mean": 1.21, "tensor": [[1.4, 0, 0.31], [0, 0.77, 0], [0.24, 0, 1.47]]}, {"site": "B", "mean": 2.2, "tensor": [[1.65, 0, 0.08], [0, 3.16, 0], [0.22, 0, 1.8]]}, {"site": "O1", "mean": -1.74, "tensor": [[-1.26, 0, -0.18], [0, -1.9, 0], [0.13, 0, -2.06]]}, {"site": "O2", "mean": -1.68, "tensor": [[-1.8, 0, -0.22], [0, -2.02, 0], [-0.59, 0, -1.21]]}], "infrared_active_frequencies_cm-1": [97, 116, 335, 453, 525, 767, 840, 1008, 1066], "permittivity_that_each_adds": [0.5, 1.41, 0.3, 0.02, 0.0, 0.0, 0.66, 0.14, 0.2], "other_optical_frequencies_cm-1": [87, 90, 120, 241, 432, 501, 544, 700, 736, 865, 915, 1233], "highest_polar_longitudinal_frequency_cm-1": 1154}, "ground_state": {"method": "r²SCAN", "program": "dft", "energy_above_hull_meV_per_atom": 76, "magnetic_order": "none"}, "notes_on_the_results": {"notes": ["Of the 3.23 that the ions add to the mean permittivity, 1.41 comes from the vibration at 116 cm⁻¹ (kinetic energy 57% O, 28% Ag and 15% B), 0.66 from that at 840 cm⁻¹ (73% B and 27% O) and 0.50 from that at 97 cm⁻¹ (52% O, 28% Ag and 19% B). The polar vibrations' mean frequency, weighted by what each adds and taken over inverse squares, is 141 cm⁻¹.", "The lowest optical vibration's kinetic energy is 74% Ag and 26% O, and the highest one's 94% B.", "The structure's symmetry forbids piezoelectricity.", "The remaining notes are on the crystal's structure and ground state.", "Another structure of this formula, one from the Materials Project in space group Pbcn, lies 76 meV per atom below the crystal."]}, "run_times": {"this_property": ["r²SCAN DFPT Γ-point phonons, permittivity and Born charges with their ground state (8 atoms, 200 k-points, further k-points of its own for the field's response): 30 s on 16 vCPUs (Intel Xeon)."]}}